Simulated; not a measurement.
{"formula": "Sc4SnTe4", "space_group": "C2/m", "property": "orbital make-up of the electronic states", "method": {"name": "r²SCAN+rVV10, with Löwdin's projections of the states", "program": "our DFT code", "known_error": "In our tests on 61 crystals, our DFT code and VASP agreed within 0.05 eV on a centre and 1 point on a share nine times in ten, but another choice of orbitals often changes a share by 10 to 60% of itself, and typically moves a centre by 0.1 eV, or by 0.3 for an early metal's d and 0.7 for a metal's p."}, "notes": ["Our DFT code projects the states on free atoms' orbitals, made orthogonal by Löwdin's method, and our own script averages over energy, so counts and shares are approximate.", "A shell's centre is the mean energy of the middle 80% of its filled states, over all its element's atoms, and its marks are the means around their 10% and 90% points. Its count includes its share of the bonds, so a formally empty shell has one too.", "Energies are from the Fermi level, and states are counted down to −17 eV. A shell may have gaps between its marks, so its centre is a mean and needn't be a level. Weight in a distant band can pull a mark far out, and the centre too.", "Densities of states are of both spins, and are converged to about 5%, except beside narrow peaks and in dips. Those at the Fermi level are averaged over about 0.1 eV, so beside a steep edge they take in its tail.", "The rest of the states lies in shells that aren't named, such as most elements' outer s, or in no orbital, as between the atoms. Most metals' empty p shells aren't projected on, so their neighbours' counts and shares take in part of that weight.", "The d shell of Sc is wide enough to take in part of the neighbours' states, so its weight in the filled states and at the Fermi level can be too high.", "These states are calculated without spin–orbit coupling, which would split Sn 5p and Te 5p."], "structure": {"cell": {"a": 13.819, "b": 4.119, "c": 10.163, "beta": 120.09}, "sites": [["Sc", "4i", 0.1973, 0, 0.3013], ["Sc", "4i", 0.4034, 0, 0.0989], ["Sn", "2a", 0, 0, 0], ["Te", "4i", 0.1978, 0, 0.7984], ["Te", "4i", 0.3989, 0, 0.5986]], "relaxed_in": "r²SCAN+rVV10", "starting_structure": "a calculated one from the Alexandria database"}, "values": {"filled_shells": {"Sc 3d": {"electrons_per_atom": 1.8, "centre_eV": -2.46, "lower_mark_eV": null, "upper_mark_eV": -0.8}, "Sn 5s": {"electrons_per_atom": 1.5, "centre_eV": -7.38, "lower_mark_eV": -7.8, "upper_mark_eV": -5.4}, "Sn 5p": {"electrons_per_atom": 3.4, "centre_eV": -1.74, "lower_mark_eV": -4.1, "upper_mark_eV": -0.7}, "Te 5s": {"electrons_per_atom": 1.8, "centre_eV": -11.51, "lower_mark_eV": -12.1, "upper_mark_eV": -10.3}, "Te 5p": {"electrons_per_atom": 4.6, "centre_eV": -3.1, "lower_mark_eV": -4.6, "upper_mark_eV": -1.6}}, "states_at_the_fermi_level_per_eV_per_atom": 0.13, "mean_states_per_eV_per_atom_in_ranges_from_the_fermi_level": {"−1.5 to 0 eV": 0.41, "−0.3 to 0 eV": 0.11, "0 to 0.3 eV": 0.16, "0 to 1.5 eV": 0.6}, "shares_at_the_fermi_level_percent": {"Sc 3d": 67, "Te 5p": 17, "Sn 5p": 11, "the rest": 5}, "states_at_the_fermi_level_per_eV_per_atom_of_its_element": {"Sc 3d": 0.2, "Sn 5s": 0.0, "Sn 5p": 0.13, "Te 5s": 0.001, "Te 5p": 0.049}}, "ground_state": {"method": "r²SCAN+rVV10", "program": "our DFT code", "energy_above_hull_meV_per_atom": 24, "magnetic_order": "none"}, "notes_on_the_results": {"notes": ["Part of Sc 3d lies far down, among the s bands, which pull its lower mark down to −6.6 eV, so that isn't given as a value.", "Within 1.5 eV of the Fermi level the density of states, per eV and atom and averaged over about 0.1 eV, is highest (1.56) at the upper end of that range. Within 1.5 eV of the Fermi level it is lowest (0.11) at −0.15 eV."]}, "run_times": {"this_property": ["Our DFT code, r²SCAN+rVV10 single point with density of states (9 atoms, 9×9×9 k-mesh, 17×17×17 k-mesh for the density of states): 2.3 min on 16 vCPUs (AMD EPYC)."]}}